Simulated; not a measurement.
{"material": "Ir(111) on Ta₂O₅(100) (B-type pentoxide structure)", "family": "metal films on oxides and halides", "design": {"metal": "Ir(111)", "substrate": "Ta2O5(100)"}, "interface": "Ir(111) on Ta₂O₅(100) (B-type pentoxide structure)", "metal_structure": "fcc", "model": "A clean film on a clean face, at 0 K. It is strained to a common cell with at least six of its atoms to a layer, and never to a smaller one or a multiple of that, even where the two lattices match, so it usually meets the face at many different sites. The work of adhesion is the work to part them, or twice the metal's surface energy if that is less. The contact angle follows from it by the Young–Dupré equation.", "method": "r²SCAN+rVV10 with PAW at 450 eV, in the DFT code. The learned potential PET-MAD searched for the face's reconstruction and the film's placing, and DFT relaxed the lowest that it found, with the ceramic's lower half held and the film's outer layers rigid. There is no dipole correction. Each material's crystal and surface energy, and an insulator's band edges, were calculated once beforehand, and aren't among this design's timed runs.", "check_against_measurements": {"summary": "The work of adhesion was compared with published wetting, mostly read at second hand (Harding 1970, Ogino 1973, Li 1992, Gladkikh 2015, and others). Nearly all is of liquid drops, whose works were divided by 0.78, the median ratio of the liquids' measured tensions to the calculated surface energies. On 46 pairs, changes were 0.73 J/m² off, against 0.84 for predicting none, but changes of substrate alone were no better than predicting none, and Fe, Co and Ni on silica came out about 1 J/m² too low. So the least change is supported only for a change of metal. A single contact angle, fitted to all pairs, does better, at 0.60. Pairs that reacted in the laboratory were left out, though some are allowed here, such as Ti on MgO. The angle was not scored, and the height and the barrier are unchecked. Three pairs that were found later, on Y₂O₃ and BaTiO₃, were missed by 0.4 to 0.6 J/m², and leave those figures nearly as they are. Only 16 of the listed crystals were compared, so the rest are unchecked, as are films of Sb, Bi and compounds.", "properties": {"work of adhesion": {"bar": "missed, with an error in a change of 0.73 J/m² where at most 0.45 was allowed, and 73% of signs right where 80% were needed", "least_change_taken_as_resolved": "0.8 J/m²"}}, "failed": {"a work of adhesion's change between two substrates": "an error in a change of 0.68 J/m², against a bar of 0.45 and 0.60 for predicting no change"}}, "warnings": ["There is no Hubbard U, and no spin unless the metal is a magnet, so electrons that pass to the oxide's cations are poorly described."], "work_of_adhesion_J_per_m2": 1.06, "work_to_part_J_per_m2": 1.06, "work_to_part_before_sides_relax_J_per_m2": 1.76, "work_to_part_by_PET_MAD_J_per_m2": 0.55, "given_back_as_sides_relax_J_per_m2": {"film": 0.07, "ceramic": 0.62}, "contact_angle_degrees": 129, "metal_surface_energy_J_per_m2": 2.91, "ceramic_surface_energy_mean_of_both_faces_J_per_m2": 1.26, "first_layer_above_highest_ceramic_atom_angstrom": 2.05, "first_layer_to_nearest_ceramic_atom": {"Ir–O": {"least_angstrom": 2.09, "mean_angstrom": 2.64, "film_atoms": 13, "film_atoms_near_the_least": 6, "near_means_within_angstrom": 0.35}, "Ir–Ta": {"least_angstrom": 2.73, "mean_angstrom": 3.17, "film_atoms": 13, "film_atoms_near_the_least": 5, "near_means_within_angstrom": 0.35}}, "in_the_top_angstrom_of_a_cell_of_the_bare_face": "4 O and 2 Ta", "area_angstrom2": 80.1, "film_principal_strains": [0.0264, -0.0566], "angle_as_laid_between_film_shortest_in_plane_bond_and_face_shortest_repeat_degrees": 9.2, "k_mesh": [4, 3, 1], "electron_barrier_with_HSE06_edges_eV": 1.34, "ceramic_HSE06_gap_on_its_mesh_eV": 4.79, "barrier_range_over_the_middle_atoms_eV": 0.45, "barrier_definition": "The bulk's HSE06 conduction edge, lined up on the electrostatic potential at the slab's middle atoms, less the slab's r²SCAN+rVV10 Fermi level. The range is the span of those atoms' line-ups. That span is between single sites of a thin, relaxed slab, and isn't the mean's error. In 173 test designs the innermost atoms alone moved the mean by at most about 0.25 eV.", "bulk_HSE06_and_r2SCAN_edges_seconds_on_16_CPUs": 100, "crystals": ["Ta₂O₅ is indexed in C2/c, with a = 12.782 Å, b = 4.846 Å, c = 5.512 Å, β = 104.2°, as DFT relaxed it. It started from the Crystallography Open Database's entry 1528678, of Nb2O5, which PET-MAD relaxed first."], "structure_relaxed_by_PET_MAD": {"cell_angstrom": [[4.846, 5.512, 0.0], [-9.691, 5.512, 0.0], [0.0, 0.0, 31.121]], "elements": ["O", "O", "O", "O", "O", "O", "Ta", "Ta", "Ta", "Ta", "Ta", "Ta", "O", "O", "O", "O", "O", "O", "O", "O", "O", "O", "O", "O", "O", "O", "O", "O", "O", "O", "Ta", "Ta", "Ta", "Ta", "Ta", "Ta", "O", "O", "O", "O", "O", "O", "O", "O", "O", "O", "O", "O", "Ta", "Ta", "Ta", "Ta", "Ta", "Ta", "O", "O", "O", "O", "O", "O", "O", "O", "O", "O", "O", "O", "O", "O", "O", "O", "O", "O", "Ta", "Ta", "Ta", "Ta", "Ta", "Ta", "O", "O", "O", "O", "O", "O", "Ir", "Ir", "Ir", "Ir", "Ir", "Ir", "Ir", "Ir", "Ir", "Ir", "Ir", "Ir", "Ir", "Ir", "Ir", "Ir", "Ir", "Ir", "Ir", "Ir", "Ir", "Ir", "Ir", "Ir", "Ir", "Ir", "Ir", "Ir", "Ir", "Ir", "Ir", "Ir", "Ir", "Ir", "Ir", "Ir", "Ir", "Ir", "Ir", "Ir", "Ir", "Ir", "Ir", "Ir", "Ir", "Ir", "Ir", "Ir", "Ir", "Ir", "Ir", "Ir"], "positions_angstrom": [[-4.699, 5.942, 5.5], [0.146, 0.429, 5.5], [0.146, 5.942, 5.5], [-4.989, 3.185, 5.5], [-4.989, 8.697, 5.5], [-0.143, 3.185, 5.5], [-3.766, 9.945, 6.303], [1.08, 4.433, 6.303], [-3.766, 4.433, 6.303], [-1.078, 7.189, 6.302], [-5.924, 7.189, 6.302], [-1.078, 1.677, 6.302], [-2.555, 8.439, 6.341], [2.29, 2.927, 6.341], [-2.555, 2.927, 6.341], [-7.133, 5.682, 6.339], [2.558, 5.682, 6.339], [-2.287, 5.682, 6.339], [-4.359, 10.042, 8.094], [0.487, 4.53, 8.094], [-4.359, 4.53, 8.094], [-0.487, 7.285, 8.094], [-5.333, 7.285, 8.094], [-0.487, 1.773, 8.094], [-2.145, 9.157, 9.439], [2.701, 3.645, 9.439], [-2.145, 3.645, 9.439], [-2.701, 6.401, 9.439], [-7.547, 6.401, 9.439], [2.145, 6.401, 9.439], [-1.196, 7.629, 9.828], [-6.042, 7.629, 9.828], [-1.196, 2.117, 9.828], [-8.495, 4.873, 9.827], [1.196, 4.873, 9.827], [-3.649, 4.873, 9.827], [-0.35, 5.832, 10.637], [-5.196, 5.832, 10.637], [-0.35, 0.32, 10.637], [-4.496, 8.588, 10.637], [0.35, 3.076, 10.637], [-4.496, 3.076, 10.637], [-2.07, 7.517, 11.774], [-6.926, 7.504, 11.764], [-2.07, 2.0, 11.778], [-7.612, 4.752, 11.77], [2.07, 4.759, 11.774], [-2.763, 4.769, 11.769], [-1.204, 5.709, 12.534], [-6.055, 5.694, 12.528], [3.6, 5.706, 12.593], [-3.637, 8.463, 12.539], [1.206, 2.932, 12.517], [-3.618, 2.957, 12.54], [-5.125, 4.172, 12.97], [-5.134, 9.695, 12.958], [-0.274, 4.186, 12.967], [-4.563, 6.934, 12.958], [0.264, 1.422, 12.968], [0.312, 6.939, 12.963], [-2.972, 8.821, 14.321], [1.946, 3.26, 14.279], [-2.88, 3.37, 14.289], [-1.845, 6.131, 14.312], [-6.757, 6.05, 14.291], [2.928, 6.008, 14.384], [-4.56, 10.61, 15.941], [0.37, 5.112, 15.853], [-4.526, 5.162, 15.949], [-0.138, 7.959, 15.973], [-5.16, 7.849, 15.952], [-0.278, 2.313, 15.84], [-3.599, 8.939, 16.088], [1.282, 3.418, 16.011], [-3.443, 3.595, 16.061], [-1.102, 6.326, 16.025], [-6.142, 6.195, 16.053], [3.618, 6.206, 16.155], [-2.642, 7.364, 16.805], [-7.686, 7.169, 16.798], [-2.578, 2.021, 16.9], [-6.928, 4.526, 16.816], [2.722, 4.413, 16.856], [-2.016, 4.75, 16.816], [0.034, 3.249, 19.065], [3.778, 6.178, 19.064], [2.645, 3.713, 18.926], [-1.512, 5.278, 18.815], [-2.614, 2.735, 18.944], [1.108, 5.773, 19.075], [-4.11, 4.898, 19.037], [-0.36, 7.878, 19.038], [-5.563, 7.029, 19.036], [-6.71, 4.511, 18.922], [-2.969, 7.459, 18.917], [-8.165, 6.712, 18.887], [-4.465, 9.573, 19.026], [1.222, 4.224, 21.232], [0.126, 1.678, 21.211], [3.839, 4.647, 21.259], [-0.303, 6.314, 21.194], [-1.401, 3.789, 21.217], [2.341, 6.769, 21.253], [-2.871, 5.931, 21.197], [-3.974, 3.381, 21.203], [-4.337, 8.048, 21.194], [-5.502, 5.492, 21.214], [-1.754, 8.48, 21.198], [-6.961, 7.659, 21.19], [-8.083, 5.102, 21.162], [2.428, 5.221, 23.407], [1.31, 2.677, 23.407], [0.192, 0.133, 23.407], [0.937, 7.341, 23.407], [-0.181, 4.797, 23.407], [-1.299, 2.253, 23.407], [-1.672, 6.917, 23.407], [-2.79, 4.373, 23.407], [-3.163, 9.037, 23.407], [-4.281, 6.493, 23.407], [-5.399, 3.949, 23.407], [-5.772, 8.613, 23.407], [-6.89, 6.069, 23.407], [-0.057, 3.242, 25.621], [3.671, 6.21, 25.621], [2.553, 3.666, 25.621], [-1.548, 5.362, 25.621], [-2.666, 2.818, 25.621], [1.062, 5.786, 25.621], [-4.157, 4.938, 25.621], [-0.429, 7.907, 25.621], [-5.648, 7.058, 25.621], [-6.766, 4.514, 25.621], [-3.039, 7.483, 25.621], [-8.257, 6.634, 25.621], [-4.53, 9.603, 25.621]]}, "structure_relaxed_by_DFT": {"cell_angstrom": [[4.846, 5.512, 0.0], [-9.691, 5.512, 0.0], [0.0, 0.0, 31.121]], "elements": ["O", "O", "O", "O", "O", "O", "Ta", "Ta", "Ta", "Ta", "Ta", "Ta", "O", "O", "O", "O", "O", "O", "O", "O", "O", "O", "O", "O", "O", "O", "O", "O", "O", "O", "Ta", "Ta", "Ta", "Ta", "Ta", "Ta", "O", "O", "O", "O", "O", "O", "O", "O", "O", "O", "O", "O", "Ta", "Ta", "Ta", "Ta", "Ta", "Ta", "O", "O", "O", "O", "O", "O", "O", "O", "O", "O", "O", "O", "O", "O", "O", "O", "O", "O", "Ta", "Ta", "Ta", "Ta", "Ta", "Ta", "O", "O", "O", "O", "O", "O", "Ir", "Ir", "Ir", "Ir", "Ir", "Ir", "Ir", "Ir", "Ir", "Ir", "Ir", "Ir", "Ir", "Ir", "Ir", "Ir", "Ir", "Ir", "Ir", "Ir", "Ir", "Ir", "Ir", "Ir", "Ir", "Ir", "Ir", "Ir", "Ir", "Ir", "Ir", "Ir", "Ir", "Ir", "Ir", "Ir", "Ir", "Ir", "Ir", "Ir", "Ir", "Ir", "Ir", "Ir", "Ir", "Ir", "Ir", "Ir", "Ir", "Ir", "Ir", "Ir"], "positions_angstrom": [[-4.699, 5.942, 5.5], [0.146, 0.429, 5.5], [0.146, 5.942, 5.5], [-4.989, 3.185, 5.5], [-4.989, 8.697, 5.5], [-0.143, 3.185, 5.5], [-3.766, 9.945, 6.303], [1.08, 4.433, 6.303], [-3.766, 4.433, 6.303], [-1.078, 7.189, 6.302], [-5.924, 7.189, 6.302], [-1.078, 1.677, 6.302], [-2.555, 8.439, 6.341], [2.29, 2.927, 6.341], [-2.555, 2.927, 6.341], [-7.133, 5.682, 6.339], [2.558, 5.682, 6.339], [-2.287, 5.682, 6.339], [-4.359, 10.042, 8.094], [0.487, 4.53, 8.094], [-4.359, 4.53, 8.094], [-0.487, 7.285, 8.094], [-5.333, 7.285, 8.094], [-0.487, 1.773, 8.094], [-2.145, 9.157, 9.439], [2.701, 3.645, 9.439], [-2.145, 3.645, 9.439], [-2.701, 6.401, 9.439], [-7.547, 6.401, 9.439], [2.145, 6.401, 9.439], [-1.196, 7.629, 9.828], [-6.042, 7.629, 9.828], [-1.196, 2.117, 9.828], [-8.495, 4.873, 9.827], [1.196, 4.873, 9.827], [-3.649, 4.873, 9.827], [-0.35, 5.832, 10.637], [-5.196, 5.832, 10.637], [-0.35, 0.32, 10.637], [-4.496, 8.588, 10.637], [0.35, 3.076, 10.637], [-4.496, 3.076, 10.637], [-2.067, 7.529, 11.745], [-6.923, 7.517, 11.752], [-2.081, 2.004, 11.749], [-7.61, 4.764, 11.75], [2.064, 4.762, 11.754], [-2.77, 4.777, 11.738], [-1.222, 5.722, 12.528], [-6.066, 5.722, 12.554], [3.584, 5.727, 12.618], [-3.625, 8.491, 12.56], [1.224, 2.954, 12.557], [-3.625, 2.965, 12.529], [-5.118, 4.192, 12.958], [-5.13, 9.709, 12.952], [-0.279, 4.207, 12.945], [-4.558, 6.949, 12.944], [0.244, 1.443, 12.949], [0.298, 6.954, 12.959], [-2.914, 8.834, 14.295], [1.894, 3.263, 14.304], [-2.825, 3.401, 14.224], [-1.885, 6.145, 14.279], [-6.77, 6.073, 14.283], [2.856, 5.996, 14.35], [-4.552, 10.668, 15.756], [0.363, 5.182, 15.824], [-4.506, 5.221, 15.85], [-0.14, 8.024, 15.849], [-5.152, 7.904, 15.803], [-0.324, 2.304, 15.69], [-3.634, 9.033, 16.056], [1.163, 3.452, 16.059], [-3.436, 3.665, 15.974], [-1.114, 6.411, 15.974], [-6.109, 6.275, 16.056], [3.608, 6.211, 16.146], [-2.664, 7.397, 16.732], [-7.729, 7.162, 16.721], [-2.6, 2.079, 16.789], [-6.888, 4.54, 16.722], [2.757, 4.356, 16.727], [-1.996, 4.788, 16.739], [0.097, 3.246, 18.867], [3.842, 6.156, 18.87], [2.712, 3.711, 18.793], [-1.468, 5.262, 18.745], [-2.548, 2.714, 18.826], [1.158, 5.764, 18.904], [-4.066, 4.861, 18.885], [-0.294, 7.88, 18.876], [-5.495, 7.004, 18.867], [-6.659, 4.491, 18.796], [-2.905, 7.442, 18.819], [-8.111, 6.686, 18.784], [-4.417, 9.538, 18.85], [1.269, 4.194, 21.058], [0.174, 1.676, 21.051], [3.883, 4.62, 21.091], [-0.243, 6.302, 21.033], [-1.35, 3.761, 21.048], [2.391, 6.729, 21.078], [-2.83, 5.902, 21.036], [-3.935, 3.358, 21.059], [-4.3, 8.036, 21.046], [-5.455, 5.47, 21.05], [-1.709, 8.455, 21.038], [-6.915, 7.619, 21.023], [-8.05, 5.071, 21.008], [2.476, 5.198, 23.257], [1.358, 2.654, 23.257], [0.239, 0.11, 23.257], [0.985, 7.318, 23.257], [-0.133, 4.774, 23.257], [-1.252, 2.23, 23.257], [-1.624, 6.894, 23.257], [-2.743, 4.35, 23.257], [-3.115, 9.014, 23.257], [-4.234, 6.47, 23.257], [-5.352, 3.926, 23.257], [-5.725, 8.59, 23.257], [-6.843, 6.046, 23.257], [-0.009, 3.219, 25.47], [3.718, 6.187, 25.47], [2.6, 3.643, 25.47], [-1.5, 5.339, 25.47], [-2.618, 2.795, 25.47], [1.109, 5.763, 25.47], [-4.109, 4.915, 25.47], [-0.382, 7.883, 25.47], [-5.6, 7.035, 25.47], [-6.719, 4.491, 25.47], [-2.991, 7.459, 25.47], [-8.21, 6.611, 25.47], [-4.482, 9.579, 25.47]]}, "run_times": ["search of a film's placings with PET-MAD (136 atoms): 136 s on 16 vCPUs (AMD EPYC).", "r²SCAN+rVV10 relaxation of a slab, 5 runs (52 to 136 atoms): 34 to 1,285 s each on 16 vCPUs (AMD EPYC, Intel Xeon).", "r²SCAN+rVV10 levels of a slab (136 atoms): 160 s on 16 vCPUs (AMD EPYC)."]}